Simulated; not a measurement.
{"fragment": "CCHCH(C)O", "formula": "C4H2O", "face": "Ir(111)", "about": "Part of a network of reactions for the thermal atomic layer deposition of Ir on itself. The slab was cut from the crystal at rev-vdW-DF2's lattice (a = 3.859 Å), and is 11.1 Å thick, with its lowest 67% of atoms held. In rev-vdW-DF2's tests of this slab with Cl, CO and an adatom, a finer k-mesh than the energies' moved an energy of adsorption by up to 0.02 eV (1.0%), a wider cell (where the site was the same) by 0.05 eV (2.3%), and more held layers by 0.06 eV (2.9%), where the percentages are of those energies' mean size.", "method": "Plane-wave PAW DFT. rev-vdW-DF2 made the structures and vibrations, from starts that learned potentials proposed, and r²SCAN+rVV10, optB88-vdW and RPBE are single points on those structures. optB88-vdW is close kin to rev-vdW-DF2, so their agreement shows little, and RPBE has no dispersion, so it binds large fragments too weakly. A star marks what is adsorbed. Each fragment is alone in its cell on a clean face, where a film that grows is crowded and rough. Energies are electronic, with no zero-point energy unless they say so. The slab is Ir96, with its lowest 64 atoms held, in a cell of 1.03 nm² by 27.5 Å, with a dipole correction. Its k-mesh is 2×2 shifted for structures and 3×3 shifted for energies, which are extrapolated from a Gaussian smearing of 0.2 eV. Each energy had a search for lower electronic states. rev-vdW-DF2's also tested for a magnet, and the other methods have spin only where it found one. Free molecules and solids were relaxed in rev-vdW-DF2 too, in cells and meshes of their own, and each method has one cutoff for them and the slab. Atoms count as bonded within 1.22 times the sum of their covalent radii plus 0.1 Å, and hollows of different stacking aren't told apart. Wavenumbers are with the slab held still, so by the reduced mass the stretch of a bond to one of its atoms is too low, by up to about half where that atom is much the lighter.", "search": "The learned potential PET-MAD relaxed 112 starts, which were made by docking it at random sites. It then tried 96 changes to the lowest. Another learned potential relaxed 144 more starts. DFT relaxed 2 of the proposed structures.", "known_errors": ["Against 9 binding energies of H, O and small molecules on Ru, Rh and Ir, derived from measurements, the mean absolute error was 0.33 eV (29% of the mean size) in rev-vdW-DF2, 0.49 (43%) in r²SCAN+rVV10, 0.33 (29%) in optB88-vdW and 0.29 (25%) in RPBE. In rev-vdW-DF2, all of them were too strong. RPBE's error is mostly that of NH₃ and two alkanes, which it binds too weakly or not at all. In rev-vdW-DF2, 7 differences between them of over 0.2 eV (0.61 on average) were 25% off, and 100% had the right sign. So rev-vdW-DF2 missed our pass mark (0.2 eV and 25%, with differences under 50% off and 85% right in sign). Trends between faces are barely tested. No measured case had a halogen, a precursor or a large ligand, or was on Mo or a compound.", "A random 75 early fragments were searched again, about three times as hard and from another seed. In rev-vdW-DF2 that found a state over 0.1 eV lower (3% of a mean formation energy) in 6 of them, by at most 0.8 eV. The larger ones among them had had about 50 to 65 starts on PET-MAD, where later ones have 112."], "first_starts_that_became_something_else_on_PET-MAD": {"CCHCHO* + C*": 4, "CCHCHCO*": 4, "CCHC(C)O* + H*": 2, "CCHCCHO*": 2, "others": 7}, "formation_energy_eV": {"reaction": "4 CH4(g) + H2O(g) → CCHCH(C)O* + 8 H2(g)", "rev-vdW-DF2": 5.27, "r²SCAN+rVV10": 5.66, "optB88-vdW": 5.43, "RPBE": 7.02, "range": "1.75 eV, 30% of their mean size (0.39 eV without RPBE)", "signs": "agree"}, "in_rev-vdW-DF2": {"bonded": "C to 3 Ir (×2); C to 1 Ir; O to 1 Ir", "bonds_to_the_slab_Å": {"C1–Ir(s)": [1.99, 2.02, 2.1], "C2–Ir(s)": [2.31], "C6–Ir(s)": [1.98, 2.02, 2.1], "O7–Ir(s)": [2.06]}, "own_bonds_Å": {"C1–C2": 1.41, "C2–H3": 1.09, "C2–C4": 1.56, "C4–H5": 1.11, "C4–C6": 1.54, "C4–O7": 1.41}, "bader_charge_e": -0.99, "bader_charges_e": {"C1": -0.37, "C2": -0.06, "H3": 0.08, "C4": 0.56, "H5": 0.05, "C6": -0.38, "O7": -0.87}, "work_function_eV": {"clean": 5.75, "with_it": 5.28}, "d_band_centre_of_the_bonded_atoms_when_clean_eV": -2.13, "largest_move_of_a_slab_atom_Å": 0.18, "wavenumbers_cm-1": "179 230 299 402 413 459 478 519 615 648 720 826 853 935 1016 1123 1168 1215 1326 2900 3067", "poses_and_their_eV_above_it_on_the_structures_mesh": [["C to 3 Ir (×2); C to 1 Ir; O to 1 Ir", 0.0], ["C to 3 Ir (×2); C to 1 Ir; O to 1 Ir", 0.1]], "structure_Å": "C1 0.00 0.00 1.31; C2 -0.57 -0.91 2.22; H3 -1.28 -0.62 3.01; C4 0.23 -2.23 2.43; H5 0.64 -2.29 3.46; C6 1.24 -2.29 1.26; O7 -0.56 -3.35 2.12; Ir(s) 1.36 -0.76 0.03; Ir(s) -0.10 1.59 0.12; Ir(s) -1.51 -0.85 0.12; Ir(s) 2.65 -3.21 0.15; Ir(s) -0.19 -3.29 0.09"}, "run_times": ["a search for a fragment's poses with the learned potential PET-MAD (103 atoms): 485 s on 16 vCPUs (AMD EPYC).", "relaxations with a learned potential, and not DFT (103 atoms): 14 s on one shared H100.", "rev-vdW-DF2 relaxation of a slab, 3 runs (96 to 103 atoms): 58 to 115 s each on 16 vCPUs (AMD EPYC).", "rev-vdW-DF2 single point on a slab, with a search for lower electronic states, 3 runs (96 to 103 atoms): 30 to 523 s each on 16 vCPUs (AMD EPYC).", "r²SCAN+rVV10 single point on a slab, with a search for lower electronic states, 2 runs (96 to 103 atoms): 206 to 279 s each on 16 vCPUs (AMD EPYC).", "optB88-vdW single point on a slab, with a search for lower electronic states, 2 runs (96 to 103 atoms): 52 to 89 s each on 16 vCPUs (AMD EPYC).", "RPBE single point on a slab, with a search for lower electronic states, 2 runs (96 to 103 atoms): 39 to 210 s each on 16 vCPUs (AMD EPYC, Intel Xeon).", "rev-vdW-DF2 force constants of an adsorbate by finite differences in the DFT code, 2 runs (103 atoms): 519 to 797 s each on 16 vCPUs (AMD EPYC)."]}